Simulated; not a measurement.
{"formula": "La4MgAl2", "space_group": "R-3m", "property": "Bader charges", "method": {"name": "r²SCAN, with Bader's analysis of the density", "program": "our DFT code", "known_error": "In our tests on over 100 crystals, our DFT code's and VASP's mean charges of an element differed by 0.01 e in the median, and by about 0.3 e at most, in perchlorates, where our DFT code's match a calculation with all the electrons."}, "notes": ["Sites are numbered by element in the order of the structure's list, and are given only where an element's atoms differ by 0.05 e or more.", "A Bader charge is not an oxidation state: in a salt it's usually smaller, and in an alloy it also counts how the atoms share the space.", "Our own script averages the atoms' charges, and gives any maximum of the density on a bond between two like atoms of a non-metal or metalloid to those atoms.", "Electrons between the atoms, as in an electride, count as an atom's unless the density has a maximum there."], "structure": {"cell": {"a": 5.379, "c": 25.98}, "sites": [["La", "6c", 0, 0, 0.1332], ["La", "6c", 0, 0, 0.3853], ["Mg", "3a", 0, 0, 0], ["Al", "6c", 0, 0, 0.257]], "relaxed_in": "r²SCAN", "starting_structure": "a calculated one from the Alexandria database"}, "values": {"mean_charges_e": {"La": 0.87, "Mg": 0.46, "Al": -1.98}, "charges_of_unlike_sites_e": {"La1": 0.81, "La2": 0.94}, "mean_basin_volumes_Å3": {"La": 30.0, "Mg": 17.8, "Al": 39.5}}, "ground_state": {"method": "r²SCAN", "program": "our DFT code", "energy_above_hull_meV_per_atom": 72, "magnetic_order": "none"}, "run_times": {"this_property": ["Our DFT code, r²SCAN single point with Bader charges (7 atoms, 500 k-points): 11 s on 4 vCPUs (AMD EPYC)."]}}